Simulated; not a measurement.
{"formula": "Mg4Zn3", "space_group": "P6_3/m", "property": "electric field gradients and quadrupole couplings", "method": {"name": "r²SCAN", "program": "dft", "known_error": "In our tests on 74 crystals, 83 quadrupole couplings of various elements lay typically 10% from the measured ones, and within 25% four times in five, though small ones can be far off."}, "notes": ["The gradients are for atoms at rest. Vzz is the tensor's principal value of largest size. A coupling is the size of eQVzz/h, for the isotope's tabulated quadrupole moment Q (Stone, IAEA, INDC(NDS)-0833, 2021). A site's number counts its element's sites in the structure's order."], "caution": "Some of these results are doubtful; see the notes after them.", "structure": {"cell": {"a": 7.977, "c": 4.604}, "sites": [["Mg", "2c", "1/3", "2/3", 0.25], ["Mg", "6h", 0.0162, 0.2413, 0.25], ["Zn", "6h", 0.4768, 0.3902, 0.25]], "relaxed_in": "r²SCAN", "starting_structure": "a calculated one from the Open Quantum Materials Database"}, "values": {"sites": {"Mg1": {"Vzz_1e21_V_per_m2": -0.16, "asymmetry": 0.0, "isotope": "25Mg", "quadrupole_coupling_size_MHz": 0.783, "highest_NQR_line_MHz": 0.235}, "Mg2": {"Vzz_1e21_V_per_m2": 0.21, "asymmetry": 0.76, "isotope": "25Mg", "quadrupole_coupling_size_MHz": 0.988, "highest_NQR_line_MHz": 0.272}, "Zn": {"Vzz_1e21_V_per_m2": 2.26, "asymmetry": 0.27, "Vzz_axis": "at right angles to c", "isotope": "67Zn", "quadrupole_coupling_size_MHz": 6.66, "highest_NQR_line_MHz": 1.97}}}, "ground_state": {"method": "r²SCAN", "program": "dft", "energy_above_hull_meV_per_atom": 68, "magnetic_order": "none"}, "notes_on_the_results": {"notes": ["At Mg1 and Mg2, a coarser mesh of k-points may change the gradient by up to a quarter, or by 0.04 × 10²¹ V/m² where it is small.", "The remaining notes are on the crystal's structure and ground state.", "Another structure of this formula, one from Alexandria in space group P6/mmm, lies 34 meV per atom below the crystal."]}, "run_times": {"this_property": ["r²SCAN single point with electric field gradients, 2 runs (14 atoms): 10 s (539 k-points) and 15 s (896 k-points) on 16 vCPUs (Intel Xeon)."]}}